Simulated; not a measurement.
{"fragment": "Rh(C2H5)(CO)2", "formula": "RhC4H5O2", "face": "RhAl(110)", "about": "Part of a network of reactions for the thermal atomic layer deposition of RhAl on itself. The slab was cut from the crystal at rev-vdW-DF2's lattice (a = 2.990 Å), and is 6.4 Å thick, with its lowest 50% of atoms held and Al and Rh outermost. In rev-vdW-DF2 it had the lowest surface energy of 8 endings of 5 low-index faces that aren't polar, each in its smallest cell, at chemical potentials midway between those of the film's equilibria with its two neighbouring solids. In rev-vdW-DF2's tests of this slab with Cl, CO and an adatom, a finer k-mesh than the energies' moved an energy of adsorption by up to 0.04 eV (2.3%), a wider cell (where the site was the same) by 0.009 eV (0.5%), and more held layers by 0.06 eV (3.7%), where the percentages are of those energies' mean size.", "method": "Plane-wave PAW DFT. rev-vdW-DF2 made the structures and vibrations, from starts that learned potentials proposed, and r²SCAN+rVV10, optB88-vdW and RPBE are single points on those structures. optB88-vdW is close kin to rev-vdW-DF2, so their agreement shows little, and RPBE has no dispersion, so it binds large fragments too weakly. A star marks what is adsorbed. Each fragment is alone in its cell on a clean face, where a film that grows is crowded and rough. Energies are electronic, with no zero-point energy unless they say so. The slab is Al32Rh32, with its lowest 32 atoms held, in a cell of 1.01 nm² by 25 Å, with a dipole correction. Its k-mesh is 2×2 shifted for structures and 3×3 for energies, which are extrapolated from a Gaussian smearing of 0.2 eV. Each energy had a search for lower electronic states. rev-vdW-DF2's also tested for a magnet, and the other methods have spin only where it found one. Free molecules and solids were relaxed in rev-vdW-DF2 too, in cells and meshes of their own, and each method has one cutoff for them and the slab. Atoms count as bonded within 1.22 times the sum of their covalent radii plus 0.1 Å, and hollows of different stacking aren't told apart. Wavenumbers are with the slab held still, so by the reduced mass the stretch of a bond to one of its atoms is too low, by up to about half where that atom is much the lighter.", "search": "The learned potential PET-MAD relaxed 112 starts, which were made by docking it at random sites. It then tried 96 changes to the lowest. Another learned potential relaxed 144 more starts. DFT relaxed 5 of the proposed structures.", "known_errors": ["Against 9 binding energies of H, O and small molecules on Ru, Rh and Ir, derived from measurements, the mean absolute error was 0.33 eV (29% of the mean size) in rev-vdW-DF2, 0.49 (43%) in r²SCAN+rVV10, 0.33 (29%) in optB88-vdW and 0.29 (25%) in RPBE. In rev-vdW-DF2, all of them were too strong. RPBE's error is mostly that of NH₃ and two alkanes, which it binds too weakly or not at all. In rev-vdW-DF2, 7 differences between them of over 0.2 eV (0.61 on average) were 25% off, and 100% had the right sign. So rev-vdW-DF2 missed our pass mark (0.2 eV and 25%, with differences under 50% off and 85% right in sign). Trends between faces are barely tested. No measured case had a halogen, a precursor or a large ligand, or was on Mo or a compound.", "In all 26 whole reactions that were checked against tabulated enthalpies (of metal halides, carbonyls and RuO₄), all four methods put the way from the gaseous precursor to the film too far uphill, by a mean 1.6 to 1.9 eV a molecule (47% to 57% of the mean size). Their spread doesn't show this error, and how it's shared among the steps is unknown.", "A random 75 early fragments were searched again, about three times as hard and from another seed. In rev-vdW-DF2 that found a state over 0.1 eV lower (3% of a mean formation energy) in 6 of them, by at most 0.8 eV. The larger ones among them had had about 50 to 65 starts on PET-MAD, where later ones have 112."], "formation_energy_eV": {"reaction": "Rh(solid) + 4 CH4(g) + 2 H2O(g) → Rh(C2H5)(CO)2* + 7.5 H2(g)", "rev-vdW-DF2": 3.71, "r²SCAN+rVV10": 4.19, "optB88-vdW": 3.51, "RPBE": 4.98, "range": "1.47 eV, 36% of their mean size (0.68 eV without RPBE)", "signs": "agree"}, "in_rev-vdW-DF2": {"bonded": "Rh to 2 Al and 2 Rh; C to 1 Rh (×2)", "bonds_to_the_slab_Å": {"Rh1–Al(s)": [2.44, 2.44], "Rh1–Rh(s)": [2.79, 2.79], "C9–Rh(s)": [2.1], "C11–Rh(s)": [2.1]}, "own_bonds_Å": {"Rh1–C2": 2.16, "C2–C5": 1.51, "Rh1–C9": 2.01, "C9–O10": 1.18, "Rh1–C11": 2.01, "C11–O12": 1.18}, "bader_charge_e": -1.03, "bader_charges_e": {"Rh1": -0.43, "C2": -0.11, "C5": 0.03, "C9": 0.82, "O10": -1.1, "C11": 0.82, "O12": -1.1}, "work_function_eV": {"clean": 5.05, "with_it": 5.13}, "d_band_centre_of_the_bonded_atoms_when_clean_eV": -1.61, "largest_move_of_a_slab_atom_Å": 0.16, "wavenumbers_cm-1": "33 38 43 57 96 127 161 183 216 217 222 276 328 375 391 403 411 431 457 749 888 913 995 1120 1199 1351 1426 1434 1437 1813 1844 2896 2966 3002 3004 3068", "poses_and_their_eV_above_it_on_the_structures_mesh": [["Rh to 2 Al and 2 Rh; C to 1 Rh (×2)", 0.0], ["Rh to 1 Al and 2 Rh; C to 1 Rh (×2)", 0.15], ["Rh to 1 Al and 2 Rh; C to 1 Rh (×2)", 0.41]], "structure_Å": "Rh1 0.00 0.00 1.73; C2 -0.06 -0.08 3.89; H3 0.98 -0.18 4.23; H4 -0.48 0.87 4.23; C5 -0.92 -1.28 4.26; H6 -1.95 -1.18 3.89; H7 -0.50 -2.22 3.89; H8 -0.98 -1.36 5.36; C9 -1.62 1.15 2.02; O10 -2.31 1.64 2.84; C11 1.62 -1.15 2.02; O12 2.30 -1.66 2.84; Al(s) 0.95 1.34 -0.06; Al(s) -0.94 -1.33 -0.08; Rh(s) -1.74 1.24 -0.07; Rh(s) 1.75 -1.23 -0.07"}, "run_times": ["a search for a fragment's poses with the learned potential PET-MAD (76 atoms): 687 s on 16 vCPUs (AMD EPYC).", "relaxations with a learned potential, and not DFT (76 atoms): 30 s on one shared H100.", "rev-vdW-DF2 relaxation of a slab, 6 runs (64 to 76 atoms): 21 to 1,103 s each on 16 vCPUs (AMD EPYC, Intel Xeon).", "rev-vdW-DF2 single point on a slab, with a search for lower electronic states, 3 runs (64 to 76 atoms): 12 to 245 s each on 16 vCPUs (AMD EPYC).", "r²SCAN+rVV10 single point on a slab, with a search for lower electronic states, 2 runs (64 to 76 atoms): 72 to 108 s each on 16 vCPUs (AMD EPYC).", "optB88-vdW single point on a slab, with a search for lower electronic states, 2 runs (64 to 76 atoms): 21 to 36 s each on 16 vCPUs (AMD EPYC).", "RPBE single point on a slab, with a search for lower electronic states, 2 runs (64 to 76 atoms): 18 to 56 s each on 16 vCPUs (AMD EPYC, Intel Xeon).", "rev-vdW-DF2 force constants of an adsorbate by finite differences in the DFT code, 2 runs (76 atoms): 365 to 421 s each on 16 vCPUs (AMD EPYC)."]}